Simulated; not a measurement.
{"formula": "GaAlSb2", "space_group": "R3m", "property": "band gap under pressure", "method": {"name": "r²SCAN+rVV10, from cells of slightly less and more volume with the shape and atoms relaxed, at 0 K", "program": "dft", "known_error": "In our tests of r²SCAN on nine mostly stiff crystals without moments, the gap's dE/d ln V was on average 1.0 eV from the measured one and its dE/dP 7 meV per GPa, though a soft crystal's error per GPa can be many times that."}, "notes": ["The slopes leave out spin–orbit coupling, which can change them.", "The remaining notes are on the crystal's structure and ground state.", "Without spin–orbit coupling, a narrow gap in r²SCAN+rVV10 of a compound of Sb, Te, Hg or Tl can be too wide as well as too narrow.", "With spin–orbit coupling a gap in r²SCAN+rVV10 is usually too narrow, so it needn't be nearer the real one than the gap without."], "values": {"gap_slope_with_pressure_meV_per_GPa": 83.6, "gap_slope_with_log_volume_eV": -4.74, "least_direct_gap_slope_with_log_volume_eV": -4.74, "hydrostatic_bulk_modulus_GPa": 56.6}, "structure": {"cell": {"a": 4.337, "c": 21.236}, "sites": [["Ga", "3a", 0, 0, 0], ["Al", "3a", 0, 0, 0.4997], ["Sb", "3a", 0, 0, 0.1246], ["Sb", "3a", 0, 0, 0.6253]], "relaxed_in": "r²SCAN+rVV10", "starting_structure": "a calculated one from the Materials Project"}, "ground_state": {"method": "r²SCAN+rVV10", "program": "dft", "energy_above_hull_meV_per_atom": 3, "band_gap_eV": 0.7, "band_gap_with_spin_orbit_eV": 0.49, "magnetic_order": "none"}, "notes_on_the_results": {"notes": ["With 2% less and more volume (steps of 0.02 in ln V), and the shape and atoms relaxed, the pressure changes by +1.18 and −1.08 GPa, which is a bulk modulus of 56.6 GPa. Each 1% of volume changes a by 0.34% and c by 0.33%.", "The r²SCAN+rVV10 gap changes by +93 meV when squeezed and by −96 meV when stretched, so dE/d ln V is −4.74 eV and dE/dP is 83.6 meV per GPa.", "The gap stays direct, so the least direct gap has nearly the same slope."]}, "run_times": {"this_property": ["r²SCAN+rVV10 relaxation in a fixed cell, 5 runs (4 atoms, 392 k-points): from 20 s to 50 s (both of those: 3 steps) on 4 vCPUs, summing to 2.6 min.", "r²SCAN+rVV10 single point with band energies, 3 runs (4 atoms, 196 k-points, bands at 39 k-points): 8 s each on 4 vCPUs (AMD EPYC), summing to 24 s.", "Together these used 12 vCPU-minutes."]}}